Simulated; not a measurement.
{"formula": "CaInF5", "space_group": "Immm", "property": "relaxed structure and formation energy", "method": {"name": "r²SCAN", "program": "dft", "known_error": "On oxides and halides in our tests, it missed measured formation enthalpies by 0.07 eV per atom and volumes by 1% on average. Its competing phases and elements may have used any of our builds. Put on one zero, their energies agreed within 0.13 meV per atom in nine of ten, but about one magnetic run in fifty ended in another state."}, "notes": ["A learned potential took the relaxation's first steps, and DFT finished it. No distortion of lower symmetry was looked for, except any that an order of spins or orbitals brings, so the crystal may be unstable against one.", "The hull is built from a list of measured and predicted phases of these elements, in the same method. Most of those were relaxed by a learned potential and then loosely by DFT, which in a few left the potential's cell as it was.", "A label such as F1 counts that element's sites, in the structure's order.", "The formation energy is relative to fcc Ca, tetragonal In and F₂ molecules.", "The gap of a halide in r²SCAN is typically 25 to 35% too narrow, by our tests."], "structure": {"cell": {"a": 4.086, "b": 6.771, "c": 8.443}, "sites": [["Ca", "2a", 0, 0, 0], ["In", "2c", 0.5, 0.5, 0], ["F", "2d", 0.5, 0, 0.5], ["F", "4h", 0, 0.3082, 0.5], ["F", "4i", 0, 0, 0.2575]], "relaxed_in": "r²SCAN", "before_relaxation": {"source": "a calculated one from the Alexandria database", "space_group": "Immm", "cell": {"a": 4.141, "b": 6.905, "c": 8.511}, "sites": [["Ca", "2a", 0, 0, 0], ["In", "2c", 0.5, 0.5, 0], ["F", "2d", 0.5, 0, 0.5], ["F", "4h", 0, 0.3075, 0.5], ["F", "4i", 0, 0, 0.2567]]}}, "values": {"formation_energy_eV_per_atom": -3.357, "energy_above_hull_meV_per_atom": 65, "cohesive_energy_eV_per_atom": 4.63, "band_gap_eV": 6.04, "gap_is_direct": false, "least_direct_gap_eV": 6.06, "density_g_per_cm3": 3.55, "volume_Å3_per_atom": 16.68, "magnetic_order": "none", "dimensions_of_bonding": 3, "is_polar": false, "nearest_neighbours_Å": {"In–F": 2.04, "Ca–F": 2.17}, "neighbours": {"Ca": "6 F (2 at 2.17 and 4 at 2.42 Å)", "In": "6 F (2 at 2.04, 2 at 2.05 and 2 at 2.09 Å) [InF₆ octahedron]", "F1": "2 In at 2.04 Å (180° apart)", "F2": "1 In at 2.09 Å and 2 Ca at 2.42 Å", "F3": "1 In at 2.05 Å and 1 Ca at 2.17 Å"}, "shortest_distances_of_other_pairs_Å": {"Ca–In": 3.95}, "lowest_mixture_of_other_formulas": [{"formula": "InF3", "space_group": "R-3c", "share_of_atoms": 0.571, "formation_energy_eV_per_atom": -2.804, "structure_is_from": "the Materials Project"}, {"formula": "CaF2", "space_group": "Fm-3m", "share_of_atoms": 0.429, "formation_energy_eV_per_atom": -4.245, "structure_is_from": "the Materials Project"}], "energy_above_that_mixture_meV_per_atom": 65}, "notes_on_the_results": {"notes": ["Through its 6 F, Ca shares edges with 2 Ca, and corners with 6 In. Through its 6 F, In shares corners with 6 Ca and 2 In (In–F–In 180°).", "Another structure of this formula, one built by analogy in space group P2_1/c, lies 33 meV per atom below the crystal. That structure has a formation energy of −3.390 eV per atom and 15.8 Å³ per atom, and is listed with 28 atoms in its primitive cell. On its own mesh of k-points, that structure's gap is 6.0 eV in r²SCAN.", "No moments survive from a start with parallel spins.", "The band gap is indirect, from the zone-boundary point k = (0, 0.5, 0.5) to Γ. The least direct gap lies at Γ. Here k is in the reciprocal axes of the conventional cell."]}, "run_times": {"relaxation_and_ground_state": ["The learned potential PET-MAD, first guess at the structure, which DFT may not use (7 atoms): 12 s on 4 vCPUs (AMD EPYC).", "r²SCAN single point, 2 runs (7 atoms): 7 s (96 k-points, spin-polarised) and 10 s (360 k-points) on 4 vCPUs (AMD EPYC).", "r²SCAN relaxation (7 atoms, 96 k-points, 4 steps): 10 s on 4 vCPUs (AMD EPYC).", "r²SCAN single point with band energies, 2 runs (7 atoms, 96 k-points): 6 s (bands at 19 k-points) and 13 s (bands at 117 k-points) on 4 vCPUs (AMD EPYC).", "Together these used 3.9 vCPU-minutes."]}}